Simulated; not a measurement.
{"formula": "ZnTe", "space_group": "F-43m", "property": "sound speeds, the Debye temperature, and rough estimates of the thermal conductivity", "method": {"name": "Christoffel's equation for sound, starting from the crystal as relaxed in BLYP", "program": "dft", "run_in": "BLYP", "by_quantity": ["Debye temperature, longitudinal speed of sound, transverse speed of sound: BLYP, from the elastic constants"], "in_general": "The elastic constants, from strained cells in the ground state's own method, give the speeds and the Debye temperature. Cahill's model gives the conductivity of a glass, and Slack's formula a rough one for the crystal, with no scattering calculated and the anharmonicity guessed from Poisson's ratio. In our test on 51 measured crystals, with r²SCAN's elastic constants, Slack's was typically off by a factor of 2.6, either way. The ground state's own program gives the stresses. Our own scripts fit the elastic constants to them, and apply the published formulas."}, "values": {"longitudinal_sound_speed_of_a_polycrystal_in_km/s": 3.54, "shear_sound_speed_of_a_polycrystal_in_km/s": 2.03, "Debye_mean_of_the_sound_speeds_in_km/s": 2.24, "highest_sound_speed_in_any_direction_in_km/s": 3.76, "lowest_sound_speed_in_any_direction_in_km/s": 1.68, "acoustic_impedance_of_a_polycrystal_in_MRayl": 18.0, "Debye_temperature_from_the_elastic_constants_in_K": 211, "least_lattice_thermal_conductivity_at_300_K_by_Cahill's_model_in_W/(m_K)": 0.41, "lattice_thermal_conductivity_at_300_K_by_Slack's_formula_in_W/(m_K)": 8.3}, "structure": {"cell": {"a": 6.315}, "sites": [["Zn", "4a", 0, 0, 0], ["Te", "4c", 0.25, 0.25, 0.25]], "relaxed_in": "BLYP", "starting_structure": "a measured one from the Crystallography Open Database"}, "notes_on_the_results": {"notes": ["Sound, from the elastic constants by the DFT code's BLYP: in a polycrystal 3.54 km/s lengthwise and 2.03 in shear, from a bulk modulus of 35.8 GPa, a shear modulus of 21.1 GPa and a density of 5.09 g/cm³. Its acoustic impedance is 18.0 MRayl.", "The three waves' speeds in km/s are 3.28, 2.31 and 2.31 along a. Over all directions they range from 1.68 to 3.76.", "Debye temperature: 211 K, from a mean speed of 2.24 km/s, which is over the single crystal's directions and weights the slowest waves most.", "Cahill's model gives 0.41 W/(m K) at 300 K for the conductivity that its lattice would have as a glass, which is roughly the least that it could have.", "Slack's formula gives 8.3 W/(m K) at 300 K, for 2 atoms in the primitive cell and a Grüneisen parameter of 1.52, which is only guessed from Poisson's ratio, 0.25. No scattering of phonons was calculated."]}, "run_times": {"this_calculation": ["BLYP relaxation in a fixed cell for the elastic constants, 2 runs (2 atoms, 9×9×9 k-mesh, 3 steps): 10 s each on 4 vCPUs (Intel Xeon)."]}}